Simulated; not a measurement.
{"formula": "K2Pb2S3", "space_group": "I2_13", "property": "refractive index and optical absorption", "method": {"name": "r²SCAN with spin–orbit coupling, by independent particles, with the shift that would give HSE06's gap without the coupling, and without excitons, local fields or phonons", "program": "dft", "known_error": "In our tests it missed 15 measured gaps of compounds of Tl, Pb or Bi by 0.4 eV on average, mostly too low, and eight refractive indices were 4% too high."}, "notes": ["Each transition is smeared by 0.1 eV, which limits how well an onset is placed.", "The remaining notes are on the crystal's structure and ground state.", "Without spin–orbit coupling, the gap in r²SCAN+rVV10 of a compound of Pb, Bi or Po can be far wider than the real one, as it is in PbTe and Bi₂Te₃.", "With spin–orbit coupling a gap in r²SCAN+rVV10 is usually too narrow, so it needn't be nearer the real one than the gap without."], "caution": "Some of these results are doubtful; see the notes after them.", "structure": {"cell": {"a": 9.415}, "sites": [["K", "8a", 0.0538, 0.0538, 0.0538], ["Pb", "8a", 0.2789, 0.2789, 0.2789], ["S", "12b", 0.3398, 0, 0.25]], "relaxed_in": "r²SCAN+rVV10", "starting_structure": "a calculated one, made by putting other elements into a structure from the Materials Project or the Crystallography Open Database and relaxing it with the learned potential PET-OMat"}, "values": {"refractive_index_at_long_wavelengths": 2.6, "electronic_permittivity": 6.77, "refractive_index_at_589_nm": 3.12, "abbe_number": null, "onset_of_direct_absorption_at_1_per_μm_eV": 1.63, "onset_above_band_gap_eV": 0.1, "onset_of_direct_absorption_at_10_per_μm_eV": 2.13, "direct_absorption_at_589_nm_per_μm": 9.5, "efficiency_of_an_ideal_solar_cell_0.5_μm_thick_by_direct_absorption_percent": 27.8}, "ground_state": {"method": "r²SCAN+rVV10", "program": "dft", "energy_above_hull_meV_per_atom": 44, "magnetic_order": "none"}, "notes_on_the_results": {"notes": ["Every transition is moved up by 0.31 eV, which without the coupling would make the least direct gap 2.27 eV, as in HSE06. The coupling narrows r²SCAN's least direct gap by 0.67 eV, to 1.29 eV, which the shift makes 1.60 eV. It narrows r²SCAN's band gap by 0.69 eV, and the same change turns the 2.23 eV in HSE06 into 1.53 eV.", "Up to 9 eV, the mean ε₂, smoothed by 0.1 eV, has peaks of 8.5 at 4.4 eV and 4.1 at 7.9 eV.", "Light of 589 nm lies above the direct gap, so the index there is the real part of a complex one, which we haven't tested and which can change fast with the wavelength. The index doesn't rise from 656 nm to 486, where it is 3.10 and 2.83, so it has no Abbe number.", "Sunlight (AM1.5G) offers 27.9 mA/cm² above the band gap of 1.53 eV, of which a film 500 nm thick on a mirror, with no reflection at its front, absorbs 24.6 by direct transitions. With only the radiative loss of a perfect absorber with that gap, a film's efficiency would be 27.8%.", "Without the coupling, by the same functional and shift, absorption would reach 1 per μm at 2.27 eV, which is 0.04 eV above its band gap of 2.23 eV; the index at 589 nm would be 2.99; a film's efficiency would be 16.7%.", "The remaining notes are on the crystal's structure and ground state.", "The crystal lies 44 meV per atom above another structure of this formula, one from our own calculations in space group Fdd2."]}, "run_times": {"this_property": ["r²SCAN single point, 2 runs (14 atoms): 7 s (3×3×3 k-mesh) and 17 s (5×5×5 k-mesh) on 4 vCPUs.", "r²SCAN single point with band energies, 2 runs (14 atoms, 3×3×3 k-mesh): 10 s (bands at 18 k-points) and 12 s (bands at 25 k-points) on 4 vCPUs (AMD EPYC).", "HSE06 single point with band energies (14 atoms, 3×3×3 k-mesh, bands at 6 k-points): 44 s on 16 vCPUs (AMD EPYC).", "r²SCAN+SOC single point with band energies (14 atoms, 3×3×3 k-mesh, with a search for the band edges over many further k-points): 14 s on 16 vCPUs (Intel Xeon).", "r²SCAN+SOC single point with independent-particle optics (14 atoms, 4×4×4 k-mesh, 16×16×16 k-mesh for the optics, 276 bands): 12 min on 16 vCPUs (Intel Xeon).", "r²SCAN single point with independent-particle optics (14 atoms, 4×4×4 k-mesh, 16×16×16 k-mesh for the optics, 138 bands): 57 s on 16 vCPUs (AMD EPYC).", "r²SCAN single point with independent-particle optics (14 atoms, 4×4×4 k-mesh, 138 bands, k·p interpolation between the k-points): 24 s on 4 vCPUs (AMD EPYC).", "Together these used 3.8 vCPU-hours."]}}